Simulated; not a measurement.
{"formula": "Tl2SrCuCl5", "space_group": "Cmc2_1", "property": "orbital make-up of the electronic states", "method": {"name": "r²SCAN+rVV10, with Löwdin's projections of the states", "program": "our DFT code", "known_error": "In our tests on 61 crystals, our DFT code and VASP agreed within 0.05 eV on a centre and 1 point on a share nine times in ten, but another choice of orbitals often changes a share by 10 to 60% of itself, and typically moves a centre by 0.1 eV, or by 0.3 for an early metal's d and 0.7 for a metal's p."}, "notes": ["Our DFT code projects the states on free atoms' orbitals, made orthogonal by Löwdin's method, and our own script averages over energy, so counts and shares are approximate.", "A shell's centre is the mean energy of the middle 80% of its filled states, over all its element's atoms, and its marks are the means around their 10% and 90% points. Its count includes its share of the bonds, so a formally empty shell has one too.", "Energies are from the valence-band top, and states are counted down to −12 eV, or −17 for Tl 6s, Tl 6p and Cl 3p. A shell may have gaps between its marks, so its centre is a mean and needn't be a level. Weight in a distant band can pull a mark far out, and the centre too.", "The shares of the highest filled and the lowest empty state are means over any states that are degenerate with them. Those within 0.3 eV can differ, since a flatter band nearby can outweigh that state.", "The rest of the states lies in shells that aren't named, such as most elements' outer s, or in no orbital, as between the atoms. Most metals' empty p shells aren't projected on, so their neighbours' counts and shares take in part of that weight.", "The empty d shell of Sr is projected on for the shares, and not for the counts.", "The d shell of Sr is wide enough to take in part of the neighbours' states, so its weight in the filled states can be too high.", "These states are calculated without spin–orbit coupling, which would split Tl 6p.", "The remaining notes are on the crystal's structure and ground state.", "r²SCAN binds monovalent Cu in halides too weakly against divalent Cu and the metal, by 0.3 to 0.5 eV for each Cu atom in our tests against measurement. So it makes the real CuCl, CuBr and CuI unstable, and halides with less Cu too stable.", "r²SCAN+rVV10 puts Cu's and Ag's filled d levels too high, so such a compound's gap is typically 1 to 2 eV too narrow, and can close.", "With spin–orbit coupling a gap in r²SCAN+rVV10 is usually too narrow, so it needn't be nearer the real one than the gap without."], "values": {"filled_shells": {"Tl 6s": {"electrons_per_atom": 1.9, "centre_eV": -4.38, "lower_mark_eV": -6.1, "upper_mark_eV": -1.8}, "Tl 6p": {"electrons_per_atom": 0.8, "centre_eV": null, "lower_mark_eV": null, "upper_mark_eV": -2.6}, "Cu 3d": {"electrons_per_atom": 9.9, "centre_eV": -0.62, "lower_mark_eV": -2.6, "upper_mark_eV": -0.2}, "Cl 3p": {"electrons_per_atom": 5.6, "centre_eV": -3.69, "lower_mark_eV": -5.1, "upper_mark_eV": -2.2}}, "shares_within_0.3_eV_of_the_valence_band_top_percent": {"Cu 3d": 80, "Cl 3p": 17, "Tl 6p": 1, "the rest": 2}, "shares_within_0.3_eV_of_the_conduction_band_bottom_percent": {"Tl 6p": 72, "Cl 3p": 5, "Sr 4d": 3, "Cu 3d": 1, "Tl 6s": 1, "the rest": 19}, "shares_of_the_highest_filled_state_percent": {"Cu 3d": 75, "Cl 3p": 22, "Tl 6p": 1, "the rest": 1}, "shares_of_the_lowest_empty_state_percent": {"Tl 6p": 63, "Sr 4d": 3, "Cl 3p": 3, "Cu 3d": 1, "the rest": 30}}, "structure": {"cell": {"a": 4.189, "b": 17.932, "c": 13.051}, "sites": [["Tl", "4a", 0, 0.1077, 0], ["Tl", "4a", 0, 0.1244, 0.3439], ["Sr", "4a", 0, 0.1883, 0.6552], ["Cu", "4a", 0, 0.4525, 0.2736], ["Cl", "4a", 0, 0.0283, 0.6898], ["Cl", "4a", 0, 0.2942, 0.0089], ["Cl", "4a", 0, 0.32, 0.3078], ["Cl", "4a", 0, 0.3469, 0.6698], ["Cl", "4a", 0, 0.4897, 0.9287]], "relaxed_in": "r²SCAN+rVV10", "starting_structure": "a calculated one from the Alexandria database"}, "ground_state": {"method": "r²SCAN+rVV10", "program": "our DFT code", "energy_above_hull_meV_per_atom": 43, "magnetic_order": "none"}, "notes_on_the_results": {"notes": ["Part of Tl 6p lies far down, among the s bands, which pull its lower mark down to −15.7 eV, and can pull its centre too, which comes out at −6.01 eV, so neither is given as a value."]}, "run_times": {"this_property": ["Our DFT code, r²SCAN+rVV10 single point with density of states, 2 runs (18 atoms, 108 k-points, 980-point k-mesh for the density of states): 69 s to 3.1 min each on 16 vCPUs.", "Of these, the runs added for the analysis of the shells (methods run: r²SCAN+rVV10) used 18 vCPU-minutes.", "Of these, the runs added for the analysis of the band edges (methods run: r²SCAN+rVV10) used 50 vCPU-minutes.", "A calculation may also rest on runs that weren't added for it."]}}